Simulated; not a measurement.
{"formula": "MgPd4Te", "space_group": "Amm2", "property": "optical response and colour of a metal", "method": {"name": "r²SCAN", "program": "dft", "known_error": "In our tests on 21 metals, its reflectance near 633 nm missed the measured one by 4 percentage points in the median, but by 19 to 28 in copper, TiN and AuAl₂, and in an earlier test by 38 in VN."}, "notes": ["The spectrum is that of independent particles, without local fields or spin–orbit coupling. The free electrons' damping isn't calculated, but taken as 0.1 eV. The transitions between bands are smeared by 0.1 eV, and their lifetimes, which would smooth peaks and dips, are left out.", "A reflectance is a flat surface's at normal incidence, and the colour is that of its mirror reflection in daylight. They and ε are means over polarisations. The film is free-standing and has that mean ε, and the sunlight is AM1.5G. The sphere is far smaller than the wavelength, and a value for a range is a mean over photon energy.", "The lowest plasmon is taken as the first energy at which ε₁ rises through zero with an ε₂ under 2, or under 5 if that zero is sharp."], "values": {"unscreened_plasma_energy_of_free_electrons_eV": 4.91, "least_unscreened_plasma_energy_over_polarisations_eV": 4.1, "polarisation_of_plasmon_and_onset": "along a", "lowest_plasmon_eV": null, "interband_onset_eV": null, "reflectance_percent": {"450 nm": 55, "550 nm": 57, "633 nm": 58, "650 nm": 58}, "permittivity_at_633_nm": {"ε1": -3.8, "ε2": 21}, "interband_ε2": {"0.5 eV": 25, "0.75 eV": 26, "1 eV": 29, "1.25 eV": 28, "1.5 eV": 26, "2 eV": 20, "3 eV": 9.2, "5 eV": 5.7}, "plasmonic_quality_−ε1/ε2_at_633_nm": 0.18, "colour_CIELAB": {"L*": 80, "a*": 0, "b*": 3, "C*": 3}, "sunlight_absorbed_by_an_opaque_piece_percent": 40, "daylight_through_a_10_nm_film_percent": 25, "width_of_hyperbolic_range_eV": 0.0, "absorption_of_a_small_sphere_in_water_um2_per_um3": {"400 to 700 nm": 20, "700 to 1350 nm": 5.2}, "mean_interband_ε2_from_800_to_2500_nm": 27}, "structure": {"cell": {"a": 4.706, "b": 8.64, "c": 4.842}, "sites": [["Mg", "2a", 0, 0, 0], ["Pd", "4d", 0, 0.1646, 0.482], ["Pd", "4e", 0.5, 0.1639, 0.1153], ["Te", "2b", 0.5, 0, 0.5943]], "relaxed_in": "r²SCAN", "starting_structure": "a calculated one from the Alexandria database"}, "ground_state": {"method": "r²SCAN", "program": "dft", "energy_above_hull_meV_per_atom": 85, "magnetic_order": "none"}, "notes_on_the_results": {"notes": ["The free electrons' plasma energy is 4.91 eV (5.8 along a, 4.1 along b and 4.8 along c). The plasmon is given for light polarised along a, where the crystal conducts best. That polarisation's ε₁ first rises through zero at 3.65 eV, but with an ε₂ of 6.2 that is too damped to count as a plasmon. That polarisation has no plasmon up to 24 eV.", "Up to 8 eV, the mean ε₂ of the transitions between bands has a local peak of 31 at 0.9 eV. For light polarised along a, the ε₂ of the transitions between bands is already over 1 at 0.3 eV, the lowest energy that is looked at, so no onset is given.", "At 633 nm, depending on the polarisation, it reflects 59% along a, 60% along b and 55% along c, a contrast of 5 points.", "The absorption of a small sphere of it in water has no strong, clear peak between 0.5 and 5 eV, but rises to 71 μm² per μm³ by 5 eV. The sphere's plasmon needs ε₁ near −3.5 and a small ε₂.", "From 6.06 eV to 8 eV, the highest that is looked at, ε₁ is negative for one polarisation and positive for another, and that is the widest of several such stretches. But to count as hyperbolic it has to be larger in size than ε₂ in both, and no such range is 0.05 eV wide. Within that stretch it comes nearest at 6.61 eV, where ε is 0.84 + 5.5i along a, −0.77 + 5.5i along b and −0.03 + 6.2i along c."]}, "run_times": {"this_property": ["r²SCAN single point with independent-particle optics (6 atoms, 640 k-points, 320-point k-mesh for the optics, 101 bands, k·p interpolation between the k-points): 91 s on 4 vCPUs (AMD EPYC)."]}}